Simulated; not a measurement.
{"formula": "Ba2RhPd3Sb4", "space_group": "P-4m2", "property": "plasma frequency and Fermi velocity", "method": {"name": "r²SCAN", "program": "The DFT code and BoltzTraP2 26.3.1", "known_error": "In our tests on 28 metals, its plasma frequencies missed the measured ones by 13% in the median and were mostly too high, most of all in the magnets Fe and FeSn, at 1.7 and 2.6 times the measured."}, "notes": ["BoltzTraP2 interpolated the bands from 3780 irreducible k-points. The sums over the Fermi surface are at 300 K, without spin–orbit coupling. The plasma frequency is Drude's, unscreened. All electrons are taken to have one mean free path λ, which isn't calculated. Correlations that make electrons heavier are left out."], "structure": {"cell": {"a": 4.755, "c": 10.759}, "sites": [["Ba", "2g", 0, 0.5, 0.2467], ["Rh", "1a", 0, 0, 0], ["Pd", "1b", 0.5, 0.5, 0], ["Pd", "2g", 0, 0.5, 0.6261], ["Sb", "1c", 0.5, 0.5, 0.5], ["Sb", "1d", 0, 0, 0.5], ["Sb", "2g", 0, 0.5, 0.8828]], "relaxed_in": "r²SCAN", "starting_structure": "a calculated one from the Alexandria database"}, "values": {"plasma_frequency_eV": 3.91, "rms_fermi_velocity_1e5_m_per_s": 4.96, "resistivity_times_mean_free_path_1e-16_ohm_m2": 17.4, "lowest_plasma_frequency_eV": 1.31, "highest_plasma_frequency_eV": 4.7, "resistivity_times_mean_free_path_along_best_axis_1e-16_ohm_m2": 12.2, "resistivity_times_mean_free_path_along_worst_axis_1e-16_ohm_m2": 109}, "ground_state": {"method": "r²SCAN", "program": "dft", "energy_above_hull_meV_per_atom": 23, "magnetic_order": "none"}, "notes_on_the_results": {"notes": ["The plasma frequency is 4.70 eV in the ab plane and 1.31 along c, with a root mean square of 3.91. On their own k-mesh, these sums have 0.58 states per eV and atom at the Fermi level.", "The resistivity times λ is 12.2 × 10⁻¹⁶ Ω m² in the ab plane and 109 along c, with a harmonic mean of 17.4."]}, "run_times": {"this_property": ["r²SCAN single point with band energies (10 atoms, 192 k-points, bands at 40 k-points): 28 s on 4 vCPUs (AMD EPYC).", "r²SCAN single point with band energies, 13 runs (10 atoms, 192 k-points): from 13 s (bands at 93 k-points) to 74 s (bands at 1,260 k-points) on 16 vCPUs (AMD EPYC), summing to 9.0 min.", "BoltzTraP2, band interpolation and Boltzmann transport, 5 runs (10 atoms, 6 bands): from 4 s (40 irreducible k-points) to 16 s (1,365 irreducible k-points) on 4 vCPUs (AMD EPYC), summing to 34 s.", "BoltzTraP2, band interpolation and Boltzmann transport (10 atoms, 6 bands, 3,780 irreducible k-points): 69 s on 32 vCPUs (AMD EPYC).", "Together these used 3.1 vCPU-hours."]}}